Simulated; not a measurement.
{"formula": "Ti5Si2P2", "space_group": "Cmce", "property": "surface energy and work function", "of": {"face": "(1 1 0)", "terminations": ["half a plane of TiP, with TiP at 0.60 Å beneath it as cut", "half a plane of TiP, with Si at 0.40 Å beneath it as cut"]}, "method": {"name": "r²SCAN on a slab", "program": "dft", "known_error": "In our r²SCAN tests, work functions were 0.2 eV too low on average and up to 0.7 (37 faces of 16 crystals), and five elements' mean surface energies within 21% of measurement; compounds' are untested."}, "notes": ["The surface stress is rough: in our test on one face of a metal, it went from 0.8 to 1.9 N/m with the mesh and the thickness.", "The cut leaves half of one plane on each side, and a face that ends in a whole plane can have very different values.", "The slab's two sides differ, so its energy and stress are their means, and any pair of numbers is in the order of the terminations.", "The slab is bare and stoichiometric. A learned potential (PET-OMat) chose its cut and starting positions, from which r²SCAN relaxed it, with its middle held. A reconstruction may have been missed, and no other thickness was tried."], "values": {"mean_surface_energy_J_per_m2": 2.17, "work_function_eV": [4.3, 4.26], "mean_tensile_surface_stress_averaged_over_directions_N_per_m": 0.3, "outer_atoms_move_out_from_slab_middle_A": [{"Ti": -0.21, "P": 0.0}, {"Ti": -0.75, "P": -0.1}]}, "structure": {"cell": {"a": 12.469, "b": 6.605, "c": 6.531}, "sites": [["Ti", "4a", 0, 0, 0], ["Ti", "16g", 0.1393, 0.165, 0.3359], ["Si", "8f", 0, 0.1291, 0.6277], ["P", "8d", 0.201, 0, 0]], "relaxed_in": "r²SCAN", "starting_structure": "a guess, made by putting other elements into another crystal's structure, and relaxing or resizing it with learned potentials", "slab": {"atoms": 72, "thickness_A": 11.7, "surface_cell": {"a": 7.06, "b": 13.06, "gamma": 90.0}}}, "ground_state": {"method": "r²SCAN", "program": "dft", "energy_above_hull_meV_per_atom": 0, "magnetic_order": "none"}, "notes_on_the_results": {"notes": ["Relaxing forms new Ti–P bonds of 2.67 Å in place of severed ones.", "The cut breaks 27.1 Ti–Ti (2.98 to 3.49 Å), 16.3 Ti–Si (2.59 to 2.62 Å) and 13.0 Ti–P (2.51 to 2.58 Å) bonds per nm², for the two new faces together.", "Another cut of this face gives 2.2 J/m², as the mean of its two sides.", "Another cut of this face gives 2.26 J/m²."]}, "run_times": {"this_property": ["The learned potential PET-OMat, first guess at the structure, which DFT may not use (18 atoms): 12 s on 4 vCPUs (AMD EPYC).", "The learned potential PET-OMat, screening and relaxations of candidate slabs, 3 runs (at most 112 atoms): from 62 s (1 face) to 8.5 min (14 faces) on 16 vCPUs (AMD EPYC), summing to 11 min.", "r²SCAN relaxation in a fixed cell, 5 runs (cell with vacuum): from 45 s (36 atoms, 36 k-points, 5 steps) to 4.5 min (72 atoms, 18 k-points, 7 steps) on 16 vCPUs (Intel Xeon), summing to 10 min.", "r²SCAN single point, 10 runs: from 35 s (18 atoms, 810 k-points) to 4.9 min (72 atoms, 40 k-points, cell with vacuum) on 16 vCPUs (Intel Xeon), summing to 15 min.", "Together these used 9.8 vCPU-hours.", "These runs were for 5 cuts of its faces together."]}}